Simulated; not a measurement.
{"formula": "Tl2SnTe5", "space_group": "I4/mcm", "property": "electric field gradients and quadrupole couplings", "method": {"name": "r²SCAN+rVV10", "program": "dft", "known_error": "These runs use's own PAW data, which differ from the ground state's."}, "notes": ["The gradients are for atoms at rest. Vzz is the tensor's principal value of largest size. A site's number counts its element's sites in the structure's order.", "Spin–orbit coupling is left out, which can move the gradients at and beside Tl, Sn and Te. In our tests it moved some heavy elements' by next to nothing, and Bi's in Bi₂Se₃ by over half.", "We haven't compared a gradient at Tl1 and Tl2 with measurement, so the known error doesn't cover it."], "caution": "Some of these results are doubtful; see the notes after them.", "values": {"sites": {"Tl1": {"Vzz_1e21_V_per_m2": 3.82, "asymmetry": 0.0}, "Tl2": {"Vzz_1e21_V_per_m2": 0.43, "asymmetry": 0.0}, "Sn": {"Vzz_1e21_V_per_m2": -3.31, "asymmetry": 0.0, "Vzz_axis": "along c"}, "Te1": {"Vzz_1e21_V_per_m2": -98.1, "asymmetry": 0.08}, "Te2": {"Vzz_1e21_V_per_m2": -44.0, "asymmetry": 0.49}}}, "structure": {"cell": {"a": 8.376, "c": 15.229}, "sites": [["Tl", "4a", 0, 0, 0.25], ["Tl", "4c", 0, 0, 0], ["Sn", "4b", 0, 0.5, 0.25], ["Te", "4d", 0, 0.5, 0], ["Te", "16l", 0.185, 0.685, 0.1354]], "relaxed_in": "r²SCAN+rVV10", "starting_structure": "a calculated one from the Materials Project"}, "ground_state": {"method": "r²SCAN+rVV10", "program": "dft", "energy_above_hull_meV_per_atom": 0, "magnetic_order": "none"}, "notes_on_the_results": {"notes": ["By Löwdin's projections in the DFT code, Sn's p orbital along the axis of Vzz holds 0.76 electrons, and the two across it 0.74 each on average. These counts move charge from anions to cations, so they compare only between sites with like neighbours, and to about 0.03 electron. In our tests an imbalance of under 0.2 electron followed the gradient poorly.", "At Tl1, Tl2, Te1 and Te2, a coarser mesh of k-points may change the gradient by up to a quarter, or by 0.04 × 10²¹ V/m² where it is small.", "The remaining notes are on the crystal's structure and ground state.", "The ground state's bands, in r²SCAN+rVV10, touch or overlap only slightly, and that functional can close a real gap."]}, "run_times": {"this_property": ["r²SCAN+rVV10 single point with electric field gradients (16 atoms, 432 k-points): 3.2 min on 4 vCPUs (Intel Xeon).", "r²SCAN+rVV10 single point with electric field gradients on a coarser k-mesh as a check (16 atoms, 200 k-points): 2.1 min on 4 vCPUs (Intel Xeon).", "r²SCAN+rVV10 single point (16 atoms, 75 k-points): 24 s on 4 vCPUs (AMD EPYC).", "Together these used 23 vCPU-minutes."]}}